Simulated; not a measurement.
{"formula": "Y2OI3", "space_group": "C2/m", "property": "relaxed structure and formation energy", "method": {"name": "r²SCAN+rVV10", "program": "our DFT code", "known_error": "On crystals of molecules or chains in our tests, it missed measured formation enthalpies by 0.07 eV per atom and volumes by 3% on average. Its competing phases and elements may have used any of our builds. Put on one zero, their energies agreed within 0.13 meV per atom in nine of ten, but about one magnetic run in fifty ended in another state."}, "notes": ["The values with spin–orbit coupling rest on a further run, with no atom moved. All the others leave it out. In our tests on six compounds, our DFT code and VASP differed by 0.01 eV per atom on average in the coupling's effect on the formation energy.", "The hull is built from a list of measured and predicted phases of these elements, in the same method. Most of those were relaxed by a learned potential and then loosely by DFT, which in a few left the potential's cell as it was.", "In our tests the cohesive energies of 22 transition metals missed by 0.4 eV per atom on average, and a compound carries its elements' errors in proportion.", "A label such as Y1 counts that element's sites, in the structure's order.", "The formation energy is relative to hcp Y (ferromagnetic in r²SCAN+rVV10, unlike the real metal; the moments lower that metal by about 40 meV per Y atom), O₂ molecules and solid I₂.", "Our list of phases has no other structure of this formula, so none was compared."], "caution": "Some of these results are doubtful; see the notes after them.", "structure": {"cell": {"a": 18.897, "b": 4.033, "c": 10.915, "beta": 110.52}, "sites": [["Y", "4i", 0.0768, 0, 0.4668], ["Y", "4i", 0.4229, 0, 0.2556], ["O", "4i", 0.0466, 0, 0.6462], ["I", "4i", 0.1447, 0, 0.9682], ["I", "4i", 0.295, 0, 0.3677], ["I", "4i", 0.4175, 0, 0.7532]], "relaxed_in": "r²SCAN+rVV10", "before_relaxation": {"source": "a calculated one from the Alexandria database", "space_group": "C2/m", "cell": {"a": 21.277, "b": 4.066, "c": 11.5, "beta": 112.73}, "sites": [["Y", "4i", 0.069, 0, 0.471], ["Y", "4i", 0.4274, 0, 0.2605], ["O", "4i", 0.0437, 0, 0.6433], ["I", "4i", 0.1379, 0, 0.9569], ["I", "4i", 0.314, 0, 0.3668], ["I", "4i", 0.4276, 0, 0.7402]]}}, "values": {"formation_energy_eV_per_atom": -2.228, "energy_above_hull_meV_per_atom": 42, "cohesive_energy_eV_per_atom": 4.88, "band_gap_eV": 0.57, "gap_is_direct": false, "least_direct_gap_eV": 1.04, "density_g_per_cm3": 4.9, "volume_Å3_per_atom": 32.46, "magnetic_order": "none", "formation_energy_with_spin_orbit_eV_per_atom": -2.215, "band_gap_with_spin_orbit_eV": 0.57, "least_direct_gap_with_spin_orbit_eV": 1.04, "dimensions_of_bonding": 1, "is_polar": false, "nearest_neighbours_Å": {"Y–O": 2.22, "Y–I": 3.05}, "neighbours": {"Y1": "2 O at 2.22 Å (87° apart) and 4 I (2 at 3.17 and 2 at 3.18 Å) [YO₂I₄ trigonal prism]", "Y2": "2 O at 2.26 Å (126° apart) and 4 I (1 at 3.05, 1 at 3.07 and 2 at 3.08 Å)", "O": "4 Y (2 at 2.22 and 2 at 2.26 Å)", "I1": "2 Y at 3.08 Å (82° apart)", "I2": "3 Y (1 at 3.07 and 2 at 3.18 Å)", "I3": "3 Y (1 at 3.05 and 2 at 3.17 Å)"}, "shortest_distances_of_other_pairs_Å": {"Y–Y": 3.23}, "lowest_mixture_of_other_formulas": [{"formula": "YI2", "space_group": "R3m", "share_of_atoms": 0.5, "formation_energy_eV_per_atom": -1.493, "structure_is_from": "Alexandria"}, {"formula": "YOI", "space_group": "P4/nmm", "share_of_atoms": 0.5, "formation_energy_eV_per_atom": -3.046, "structure_is_from": "the Materials Project"}], "energy_above_that_mixture_meV_per_atom": 42}, "notes_on_the_results": {"notes": ["DFT reaches this structure both by itself and after a learned potential has taken the relaxation's first steps. No distortion of lower symmetry was looked for, except any that an order of spins or orbitals brings, so the crystal may be unstable against one.", "With a gap as narrow as this crystal's, r²SCAN+rVV10 can put the wrong valley lowest, as it does in Ge.", "Through its 2 O and 4 I, Y1 shares edges with 7 Y. Through its 2 O and 4 I, Y2 shares edges with 6 Y.", "The strongest bonds, judged by their lengths, form chains, and the shortest contact between those is I–I at 4.15 Å.", "No moments survive from a start with parallel spins.", "The band gap is indirect, from the zone-boundary point k = (0.5, 0.5, 0) to the zone-boundary point k = (0, 0, 0.5). The least direct gap lies at the zone-boundary point k = (0.5, 0.5, 0). Here k is in the reciprocal axes of the conventional cell.", "At its size, the gap in r²SCAN+rVV10 is typically 20 to 40% too narrow, by our tests, and can be under half the real one."]}, "run_times": {"relaxation_and_ground_state": ["The learned potential PET-MAD, first guess at the structure, which DFT may not use (12 atoms): 13 s on 4 vCPUs (Intel Xeon).", "Our DFT code, r²SCAN+rVV10 single point, 3 runs (12 atoms): from 17 s (36 k-points) to 43 s (24 k-points, spin-polarised) on 4 vCPUs (Intel Xeon), summing to 83 s.", "Our DFT code, r²SCAN+rVV10 single point, 2 runs (12 atoms, 120 k-points): 6 to 15 s each on 16 vCPUs.", "Our DFT code, r²SCAN+rVV10 relaxation, 4 runs (12 atoms): from 4 s (24 k-points, 2 steps) to 18 s (60 k-points, 7 steps) on 16 vCPUs, summing to 38 s.", "Our DFT code, r²SCAN+rVV10 single point with band energies, 3 runs (12 atoms, 60 k-points): from 5 s (bands at 15 k-points) to 9 s (bands at 116 k-points) on 16 vCPUs (AMD EPYC), summing to 20 s.", "Our DFT code, r²SCAN+rVV10+SOC single point with band energies (12 atoms, 36 k-points, bands at 11 k-points): 22 s on 16 vCPUs (Intel Xeon).", "Together these used 33 vCPU-minutes."]}}